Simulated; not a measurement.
{"formula": "C21H30AgF6Sb", "space_group": "R3", "property": "Mössbauer parameters", "of": {"nucleus": "121Sb"}, "method": {"name": "r²SCAN+rVV10", "program": "dft", "known_error": "In our tests its isomer shifts missed 16 measured ones by 0.5 mm/s on average, and its quadrupole couplings missed 83 measured ones of various elements, three of them Sb's, by 10% in the median."}, "notes": ["The parameters are for atoms at rest. Velocities are for the γ ray of 37.13 keV. The coupling is eQVzz, for the ground level's tabulated quadrupole moment Q of −543 mb (Stone, IAEA, INDC(NDS)-0833, 2021).", "The isomer shift is against InSb, from the density at the nucleus by a straight line that is fitted to the measured shifts of 16 sites. In our tests that line put InSb itself at +0.47 mm/s, and not at zero. How well it ranks similar crystals hasn't been tested.", "Spin–orbit coupling is left out, which can move the gradients at and beside Sb. In our tests it moved some heavy elements' by next to nothing, and Bi's in Bi₂Se₃ by over half.", "The remaining notes are on the crystal's structure and ground state.", "r²SCAN+rVV10 puts Cu's and Ag's filled d levels too high, so such a compound's gap is typically 0.6 to 1.1 eV too narrow, and can close."], "values": {"sites": {"Sb": {"isomer_shift_mm_per_s": 9.93, "quadrupole_coupling_mm_per_s": 0.12, "Vzz_1e21_V_per_m2": -0.27, "asymmetry": 0, "Vzz_axis": "along c"}}}, "structure": {"cell": {"a": 11.29, "c": 13.881}, "sites": [["Ag", "3a", 0, 0, 0.0015], ["C", "9b", 0.0018, 0.2463, 0.5722], ["C", "9b", 0.0829, 0.4048, 0.5609], ["C", "9b", 0.0961, 0.8847, 0.594], ["C", "9b", 0.1054, 0.751, 0.5932], ["C", "9b", 0.1324, 0.4542, 0.6619], ["C", "9b", 0.1907, 0.7655, 0.681], ["C", "9b", 0.2135, 0.4236, 0.5118], ["Sb", "3a", 0, 0, 0.2834], ["H", "9b", 0.0073, 0.6568, 0.5873], ["H", "9b", 0.0264, 0.4471, 0.5254], ["H", "9b", 0.0267, 0.8791, 0.5373], ["H", "9b", 0.0653, 0.2609, 0.0486], ["H", "9b", 0.0574, 0.8989, 0.6626], ["H", "9b", 0.1189, 0.3768, 0.2952], ["H", "9b", 0.1339, 0.4167, 0.1717], ["H", "9b", 0.1483, 0.7282, 0.752], ["H", "9b", 0.1359, 0.0945, 0.8343], ["H", "9b", 0.1756, 0.8073, 0.4436], ["F", "9b", 0.0774, 0.9207, 0.2027], ["F", "9b", 0.1593, 0.0816, 0.3609]], "relaxed_in": "r²SCAN+rVV10", "starting_structure": "a measured one from the Crystallography Open Database"}, "ground_state": {"method": "r²SCAN+rVV10", "program": "dft", "energy_above_hull_meV_per_atom": 124, "magnetic_order": "none"}, "notes_on_the_results": {"notes": ["By Löwdin's projections, Sb's valence shell holds 0.88 s and 1.47 p electrons, of which the p orbital along the axis of Vzz holds 0.49 electrons, and the two across it 0.49 each on average. These counts move charge from anions to cations, so they compare only between sites with like neighbours, and to about 0.03 electron. In our tests an imbalance of under 0.2 electron followed the gradient poorly. In a few test crystals an s electron was worth about −19 mm/s of shift, and a p electron +1.", "The remaining notes are on the crystal's structure and ground state.", "Its volume ends 5% smaller than in the measured structure from which it began. The calculation leaves out thermal and zero-point expansion."]}, "run_times": {"this_property": ["r²SCAN+rVV10 single point with electric field gradients (59 atoms, 81 k-points): 30 s on 16 vCPUs (Intel Xeon).", "r²SCAN+rVV10 single point (59 atoms, 81 k-points): 39 s on 16 vCPUs (Intel Xeon).", "Together these used 18 vCPU-minutes."]}}